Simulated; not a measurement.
{"formula": "CaSc2Ru", "space_group": "P4/mmm", "property": "electric field gradients and quadrupole couplings", "method": {"name": "r²SCAN", "program": "dft", "known_error": "In our tests on 74 crystals, 83 quadrupole couplings of various elements lay typically 10% from the measured ones, and within 25% four times in five, though small ones can be far off."}, "notes": ["The gradients are for atoms at rest. Vzz is the tensor's principal value of largest size. A coupling is the size of eQVzz/h, for the isotope's tabulated quadrupole moment Q (Stone, IAEA, INDC(NDS)-0833, 2021)."], "caution": "Some of these results are doubtful; see the notes after them.", "structure": {"cell": {"a": 3.265, "c": 9.037}, "sites": [["Ca", "1a", 0, 0, 0], ["Sc", "2h", 0.5, 0.5, 0.3331], ["Ru", "1b", 0, 0, 0.5]], "relaxed_in": "r²SCAN", "starting_structure": "a calculated one from the Alexandria database"}, "values": {"sites": {"Ca": {"Vzz_1e21_V_per_m2": -2.34, "asymmetry": 0.0, "isotope": "43Ca", "quadrupole_coupling_size_MHz": 2.31, "highest_NQR_line_MHz": 0.494}, "Sc": {"Vzz_1e21_V_per_m2": 0.7, "asymmetry": 0.0, "Vzz_axis": "along c (towards a neighbouring Sc)", "isotope": "45Sc", "quadrupole_coupling_size_MHz": 3.71, "highest_NQR_line_MHz": 0.796}, "Ru": {"Vzz_1e21_V_per_m2": 5.28, "asymmetry": 0.0, "isotope": "101Ru", "quadrupole_coupling_size_MHz": 58.7, "highest_NQR_line_MHz": 17.6}}}, "ground_state": {"method": "r²SCAN", "program": "dft", "energy_above_hull_meV_per_atom": 84, "magnetic_order": "none"}, "notes_on_the_results": {"notes": ["At Ca and Ru, a coarser mesh of k-points may change the gradient by up to a quarter, or by 0.04 × 10²¹ V/m² where it is small."]}, "run_times": {"this_property": ["r²SCAN single point with electric field gradients (4 atoms, 10,368 k-points): 20 s on 16 vCPUs (Intel Xeon).", "r²SCAN single point with electric field gradients (4 atoms, 4,056 k-points): 12 s on 4 vCPUs (AMD EPYC).", "Together these used 6.1 vCPU-minutes."]}}